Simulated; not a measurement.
{"formula": "YMnInS3", "space_group": "Pnma", "property": "relaxed structure and formation energy", "method": {"name": "r²SCAN", "program": "dft", "known_error": "On compounds other than oxides and halides in our tests, it missed measured formation enthalpies by 0.06 eV per atom and volumes by 1.6% on average. Its competing phases and elements may have used any of our builds. Put on one zero, their energies agreed within 0.13 meV per atom in nine of ten, but about one magnetic run in fifty ended in another state."}, "notes": ["A learned potential took the relaxation's first steps, and DFT finished it. No distortion of lower symmetry was looked for, except any that an order of spins or orbitals brings, so the crystal may be unstable against one.", "The hull is built from a list of measured and predicted phases of these elements, in the same method. Most of those were relaxed by a learned potential and then loosely by DFT, which in a few left the potential's cell as it was.", "In our tests the cohesive energies of 22 transition metals missed by 0.4 eV per atom on average, and a compound carries its elements' errors in proportion.", "A label such as S1 counts that element's sites, in the structure's order.", "Our list of phases has no other structure of this formula, so none was compared.", "Its gap is called direct or indirect in the zone of the magnetic cell, which is twice as large as the crystal's primitive cell and folds its bands.", "r²SCAN can choose the wrong magnetic order, or give one to a crystal that really has none."], "caution": "Some of these results are doubtful; see the notes after them.", "structure": {"cell": {"a": 11.853, "b": 3.945, "c": 11.638}, "sites": [["Y", "4c", 0.0144, 0.25, 0.1655], ["Mn", "4c", 0.2759, 0.25, 0.8377], ["In", "4c", 0.1676, 0.25, 0.5421], ["S", "4c", 0.1051, 0.25, 0.9459], ["S", "4c", 0.2528, 0.25, 0.212], ["S", "4c", 0.4765, 0.25, 0.8287]], "relaxed_in": "r²SCAN", "before_relaxation": {"source": "a calculated one from the Open Quantum Materials Database", "space_group": "Pnma", "cell": {"a": 11.48, "b": 4.043, "c": 11.68}, "sites": [["Y", "4c", 0.0145, 0.25, 0.1715], ["Mn", "4c", 0.2651, 0.25, 0.8215], ["In", "4c", 0.1694, 0.25, 0.5232], ["S", "4c", 0.1024, 0.25, 0.9444], ["S", "4c", 0.2624, 0.25, 0.2058], ["S", "4c", 0.47, 0.25, 0.8329]]}}, "values": {"formation_energy_eV_per_atom": -1.411, "energy_above_hull_meV_per_atom": 84, "cohesive_energy_eV_per_atom": 4.51, "band_gap_eV": 1.33, "gap_is_direct": false, "least_direct_gap_eV": 1.42, "density_g_per_cm3": 4.33, "volume_Å3_per_atom": 22.67, "magnetic_order": "antiferromagnetic", "kind_of_order_is_decided_in_this_method": true, "net_moment_μB_per_formula_unit": 0.0, "dimensions_of_bonding": 3, "is_polar": false, "nearest_neighbours_Å": {"Mn–S": 2.38, "In–S": 2.72, "Y–S": 2.74}, "neighbours": {"Y": "7 S (6 at 2.74 to 2.88 and 1 at 3.41 Å)", "Mn": "4 S (2 at 2.38 and 2 at 2.48 Å) and 2 In at 3.16 Å [MnS₄, with angles of 96, 101, 105 and 151°]", "In": "3 S (1 at 2.72 and 2 at 2.95 Å) and 2 Mn at 3.16 Å [InS₃, with angles of 84°; 4 more S at 3.52 to 3.60 Å]", "S1": "1 Mn at 2.38 Å and 3 Y (2 at 2.75 and 1 at 2.77 Å)", "S2": "2 Mn at 2.48 Å (105° apart), 2 Y at 2.88 and 3.41 Å and 2 In at 2.95 Å", "S3": "1 Mn at 2.38 Å, 1 In at 2.72 Å and 2 Y at 2.74 Å"}, "shortest_distances_of_other_pairs_Å": {"Y–Mn": 3.75, "Y–Y": 3.95, "Mn–Mn": 3.95, "In–In": 3.95}, "lowest_mixture_of_other_formulas": [{"formula": "Y2S3", "space_group": "Ia-3", "share_of_atoms": 0.417, "formation_energy_eV_per_atom": -2.408, "structure_is_by_analogy": true}, {"formula": "MnS", "space_group": "F-43m", "share_of_atoms": 0.333, "formation_energy_eV_per_atom": -1.12, "structure_is_from": "the Materials Project"}, {"formula": "InS", "space_group": "P6_3/mmc", "share_of_atoms": 0.167, "formation_energy_eV_per_atom": -0.707, "structure_is_by_analogy": true}, {"formula": "In", "share_of_atoms": 0.083}], "energy_above_that_mixture_meV_per_atom": 84}, "notes_on_the_results": {"notes": ["Through its 7 S, Y shares edges with 4 Y, 4 Mn and 2 In, and corners with 2 Y, 1 Mn and 2 In. Through its 4 S, Mn shares edges with 4 Y and 1 In, and corners with 1 Y, 2 Mn (Mn–S–Mn 105°) and 3 In. Through its 3 S, In shares edges with 2 Y and 1 Mn, and corners with 2 Y, 3 Mn and 2 In (In–S–In 84°).", "The formation energy is relative to hcp Y (ferromagnetic in r²SCAN, unlike the real metal; the moments lower that metal by about 40 meV per Y atom), antiferromagnetic δ-Mn (lower in r²SCAN than its usual form), tetragonal In and orthorhombic S₈.", "The Y₂S₃ in the mixture lies 9 meV per atom below a measured form, which is in space group P2_1/m (COD 4030479).", "The MnS in the mixture lies 45 meV per atom below its usual form, which is in space group Fm-3m (COD 9008675).", "The InS in the mixture lies 5 meV per atom below a measured form, which is in space group Pnnm (COD 1540925).", "Without a U, the gap in r²SCAN of a compound with moments on an open d shell can be several times too narrow."]}, "run_times": {"relaxation_and_ground_state": ["The learned potential PET-OMat, first guess at the structure, which DFT may not use (24 atoms): 9 s on 4 vCPUs (Intel Xeon).", "r²SCAN single point (24 atoms, 20 k-points, spin-polarised): 38 s on 4 vCPUs (Intel Xeon).", "r²SCAN single point, 15 runs (spin-polarised): from 9 s (24 atoms, 32 k-points, light settings) to 51 s (48 atoms, 16 k-points, light settings) on 16 vCPUs, summing to 6.2 min.", "r²SCAN relaxation, 2 runs (spin-polarised): 55 s (24 atoms, 32 k-points, 8 steps) and 70 s (48 atoms, 12 k-points, 7 steps) on 16 vCPUs (Intel Xeon).", "r²SCAN single point with band energies, 2 runs (48 atoms, 40 k-points, spin-polarised): 2.1 min (bands at 31 k-points) and 2.1 min (bands at 56 k-points) on 16 vCPUs (Intel Xeon).", "Together these used 3.4 vCPU-hours."]}}